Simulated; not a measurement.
{"formula": "TaNb4Mn5", "space_group": "P4/mmm", "property": "plasma frequency and Fermi velocity", "method": {"name": "r²SCAN", "program": "The DFT code and BoltzTraP2 26.3.1", "known_error": "In our tests on 28 metals, its plasma frequencies missed the measured ones by 13% in the median and were mostly too high, most of all in the magnets Fe and FeSn, at 1.7 and 2.6 times the measured."}, "notes": ["BoltzTraP2 interpolated the bands from 16641 irreducible k-points. The sums over the Fermi surface are at 300 K, without spin–orbit coupling. The plasma frequency is Drude's, unscreened. All electrons are taken to have one mean free path λ, which isn't calculated. Correlations that make electrons heavier are left out."], "values": {"plasma_frequency_eV": 4.75, "rms_fermi_velocity_1e5_m_per_s": 6.61, "resistivity_times_mean_free_path_1e-16_ohm_m2": 14.8, "lowest_plasma_frequency_eV": 4.51, "highest_plasma_frequency_eV": 4.86, "resistivity_times_mean_free_path_along_best_axis_1e-16_ohm_m2": 14.2, "resistivity_times_mean_free_path_along_worst_axis_1e-16_ohm_m2": 16.1}, "structure": {"cell": {"a": 3.05, "c": 15.257}, "sites": [["Ta", "1a", 0, 0, 0], ["Nb", "2g", 0, 0, 0.1998], ["Nb", "2g", 0, 0, 0.3999], ["Mn", "1d", 0.5, 0.5, 0.5], ["Mn", "2h", 0.5, 0.5, 0.0997], ["Mn", "2h", 0.5, 0.5, 0.2999]], "relaxed_in": "r²SCAN", "starting_structure": "a calculated one from the Alexandria database"}, "ground_state": {"method": "r²SCAN", "program": "dft", "energy_above_hull_meV_per_atom": 50, "magnetic_order": "none"}, "notes_on_the_results": {"notes": ["The plasma frequency is 4.86 eV in the ab plane and 4.51 along c, with a root mean square of 4.75. On their own k-mesh, these sums have 0.28 states per eV and atom at the Fermi level.", "The resistivity times λ is 14.2 × 10⁻¹⁶ Ω m² in the ab plane and 16.1 along c, with a harmonic mean of 14.8."]}, "run_times": {"this_property": ["r²SCAN single point with band energies (10 atoms, 324 k-points, bands at 63 k-points): 18 s on 4 vCPUs (AMD EPYC).", "r²SCAN single point with band energies, 30 runs (10 atoms, 324 k-points): from 8 s (bands at 144 k-points) to 30 s (bands at 1,189 k-points) on 16 vCPUs (AMD EPYC), summing to 10 min.", "BoltzTraP2, band interpolation and Boltzmann transport, 5 runs (10 atoms): from 5 s (7 bands, 63 irreducible k-points) to 38 s (9 bands, 2,384 irreducible k-points) on 4 vCPUs (AMD EPYC), summing to 69 s.", "BoltzTraP2, band interpolation and Boltzmann transport, 2 runs (10 atoms, 9 bands): 3.3 min (6,160 irreducible k-points) and 31 min (16,641 irreducible k-points) on 32 vCPUs (AMD EPYC).", "Together these used 21 vCPU-hours."]}}